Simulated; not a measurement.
{"material": "amorphous B₄₃Al₃₂Si₂₅ oxide", "nominal_atomic_percent": {"Al": 12.19, "B": 16.38, "O": 61.9, "Si": 9.52}, "how_its_cells_were_made": "The learned potential PET-MAD-S 1.6 cooled 6 melts of about 98 atoms (starting temperature 3800 to 4300 K) at 100 to 120 K/ps, with its pressure corrected to DFT's, to 45% of their starting temperature, and then to 300 K in a few ps. VASP, in r²SCAN+rVV10 without spin, then relaxed each glass's atoms and volume at 0 K. Springs kept the hot anions from pairing. So fast a quench leaves more disorder than a real glass has, and the composition may really crystallise or unmix.", "cell": "Number 4 of 6. One cell's values scatter about the glass's.", "atoms_in_the_cell": {"Al": 12, "B": 16, "O": 60, "Si": 9}, "structure": {"method": "A learned potential's quench, last relaxed in r²SCAN+rVV10 by our DFT code.", "cubic_cell_side_angstrom": 10.538, "positions_angstrom": {"Al": [[8.26, 10.48, 9.03], [3.19, 5.42, 6.11], [2.06, 3.19, 7.98], [9.85, 1.6, 5.6], [4.21, 2.54, 5.55], [0.75, 6.71, 5.03], [6.93, 6.15, 2.2], [8.87, 1.83, 2.77], [8.49, 8.0, 6.23], [6.26, 8.19, 0.34], [8.37, 5.62, 5.15], [0.45, 10.39, 1.66]], "B": [[0.39, 3.2, 3.75], [7.25, 7.33, 8.48], [4.85, 1.8, 10.47], [8.25, 3.32, 6.91], [8.98, 4.44, 0.91], [4.64, 9.15, 7.03], [9.28, 2.0, 0.24], [9.61, 5.83, 2.72], [5.13, 8.78, 2.86], [3.87, 0.11, 4.3], [3.08, 10.52, 0.23], [6.96, 4.81, 8.41], [8.46, 10.1, 4.06], [4.35, 5.83, 1.04], [2.42, 4.34, 3.84], [4.53, 4.56, 3.03]], "O": [[4.66, 6.11, 5.46], [8.05, 8.27, 7.88], [3.91, 1.04, 0.52], [1.13, 4.65, 8.47], [5.28, 2.95, 0.69], [8.98, 2.2, 6.92], [3.47, 5.61, 7.96], [1.84, 0.0, 0.72], [3.42, 3.27, 9.09], [8.54, 1.46, 9.86], [4.49, 1.29, 4.36], [2.7, 10.52, 5.04], [7.16, 6.87, 5.56], [3.83, 3.85, 3.96], [8.09, 9.87, 2.75], [0.08, 6.21, 3.45], [9.88, 10.23, 8.45], [2.19, 5.44, 4.57], [1.15, 8.38, 4.87], [3.81, 5.39, 2.26], [9.63, 6.67, 5.82], [1.86, 7.36, 9.13], [9.81, 1.23, 1.35], [5.74, 4.74, 9.01], [7.67, 9.54, 0.04], [5.9, 4.43, 2.82], [10.05, 8.98, 1.25], [8.13, 4.07, 5.76], [5.56, 6.44, 1.06], [9.51, 3.37, 0.34], [9.72, 3.28, 3.14], [8.53, 9.23, 5.04], [1.18, 1.72, 7.96], [1.69, 6.42, 6.61], [7.11, 0.3, 7.79], [4.3, 9.53, 3.62], [8.78, 0.93, 4.3], [7.55, 4.57, 1.08], [1.56, 3.63, 3.12], [3.86, 8.23, 7.67], [5.42, 8.71, 5.98], [0.51, 2.67, 4.99], [3.0, 3.57, 6.38], [7.69, 7.57, 1.43], [6.21, 7.66, 9.26], [7.6, 6.01, 8.21], [1.81, 9.71, 7.93], [5.48, 1.53, 9.32], [3.48, 9.44, 9.98], [5.34, 9.01, 1.57], [7.29, 2.16, 2.22], [0.32, 0.15, 6.03], [8.28, 5.78, 3.34], [9.69, 5.49, 1.39], [0.63, 0.0, 3.39], [5.43, 2.27, 6.75], [5.74, 7.62, 3.52], [3.68, 5.52, 10.47], [4.59, 10.45, 7.38], [7.58, 3.67, 8.06]], "Si": [[1.83, 6.06, 8.19], [8.49, 9.02, 1.38], [6.5, 3.36, 1.62], [2.74, 8.7, 8.75], [0.64, 0.23, 7.74], [1.23, 9.94, 4.76], [5.71, 1.05, 7.78], [4.16, 4.68, 9.16], [5.63, 7.32, 5.18]]}}, "density": {"method": "The volume that VASP's r²SCAN+rVV10 gave after the learned potential's quench.", "known_error": "It was 4% from the measured density (root mean square) in 45 oxide glasses and dense films.", "g_per_cm3": 2.43}, "thermal_conductivity": {"method": "Calculated by the harmonic theory of Allen and Feldman, in r²SCAN+rVV10 without spin, by our plane-wave PAW DFT code. That relaxed the cell's atoms again at its volume, to 0.003 eV/Å, and found its force constants by perturbation theory, at 500 eV and Γ. They were interpolated to 4×4×4 wavevectors, with the long-ranged forces of the Born charges. A mode's diffusivity sums its couplings to the others by the heat flux, and we gave that sum's delta function a Gaussian's standard deviation of 1.8 meV, which is four spacings of the lower half of the modes. The modes have Bose–Einstein statistics, and the structure is frozen at every temperature. Anharmonicity, the long free paths of sound waves, any electrons' heat and a film's interfaces are left out.", "known_error": "It usually reads low, and it failed its check on films. For about 55 bulk oxide glasses at room temperature, it gave a median 0.8 of the measured value, and 0.65 to 1.1 for eight in ten. About a quarter of those were measured as diffusivities, which we multiplied by our own heat capacities. For 19 oxide and nitride films the median was 0.8 too, but that range was 0.5 to 1.6, and it predicted the changes between one laboratory's films no better than assuming none. In–Zn and In–Ga–Zn oxides read 0.45 to 0.75, and no oxide of Hf or Zr could be checked. Other temperatures are nearly unchecked, and the cold values can be much lower still, as Si₃N₄'s was at 100 K.", "at_300_k_w_per_m_k": 0.832, "along_x_y_and_z_at_300_k_w_per_m_k": [0.852, 0.88, 0.765], "by_temperature_w_per_m_k": {"100 K": 0.39, "150 K": 0.548, "200 K": 0.669, "250 K": 0.761, "300 K": 0.832, "400 K": 0.931, "500 K": 0.995, "600 K": 1.04}}, "dielectric_response": {"method": "Perturbation theory in r²SCAN+rVV10 by our DFT code, on a shifted 2×2×2 mesh, with the ions' part from the harmonic modes at Γ. One soft mode can dominate that part in a cell.", "known_error": "These weren't themselves checked against measurements. In 356 oxide cells both constants were a median 2% above those of a method in VASP, whose static constant erred by about 25% against measured oxides. That one was 1.6 to 1.8 times too high for five of nine films with much La or Zr, and only 0.4 to 0.6 of the four highest measured constants, those of Nb₂O₅, SrTa₂O₆, LaLuO₃ and a bismuth borate.", "electronic_dielectric_constant": 2.4, "static_dielectric_constant": 5.85, "mean_born_charges_e": {"Al": 2.8, "B": 2.26, "O": -1.64, "Si": 3.19}}, "run_times": ["r²SCAN+rVV10 relaxation, perturbation theory with a field and Allen–Feldman sums in our DFT code (97 atoms): 338 s on 16 vCPUs (AMD EPYC)."]}